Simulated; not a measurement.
{"material": "amorphous SiO₂/largely crystalline HfO₂ with an oxide layer of 75% Nd and 25% Dy", "family": "dipole layers between amorphous silica and largely crystalline hafnia", "design": {"dopant": "Dy", "codopant": "Nd", "share": 75}, "added_cations_1e14_per_cm2": {"Dy": 1.81, "Nd": 5.44}, "method": "Learned potentials made this structure. NEP89 quenched the two films, and PET-MAD relaxed them, and then, with every mass set to 25 u, melted the middle of the stack at 5000 K, held it at 3200 K for 4.5 ps, cooled it to 1400 K in 9 ps and then to 100 K, and relaxed it. r²SCAN in our DFT code at 500 eV (PAW, Γ point, dipole correction) then relaxed it for up to 12 steps, towards 0.12 eV/Å. Atoms tagged 0 stayed where the potentials put them, and those tagged 2 moved as one body. The undoped stacks' and crystalline oxides' values were calculated beforehand in our DFT code, with the same PAW files. A threshold shift is the vacuum step of a blank, which is the same stack with a layer of HfO₂, less this stack's. The learned potential is poor for open 4f shells, so it melted Y in place of Dy, and only the DFT relaxation tells the two apart. There Dy is trivalent, with its 4f electrons held in the core, so their levels are left out of the gap. The learned potential is poor for open 4f shells, so it melted La in place of Nd, and only the DFT relaxation tells the two apart. There Nd is trivalent, with its 4f electrons held in the core, so their levels are left out of the gap.", "check_against_measurements": "This method missed its check: for six elements, differences between mean shifts were 0.32 V off, where 0.25 was allowed and predicting no change gives 0.44. That supports a large change's direction, and not its size. The other quantities are unchecked. Measured with Dy alone, in other stacks: about −0.25 V from a 1 nm cap, of which an unknown share reached the interface (Van Elshocht et al., Journal of Vacuum Science and Technology B 27, 209, 2009). No measured shift was compared for Nd.", "limits": "There is no silicon channel, gate metal or fixed charge, and the layer was put at the interface by hand. The potentials have no explicit long-range electrostatics. PET-MAD's energies favour large dipoles more than r²SCAN's do, so it probably exaggerates differences between layers. The slab's free faces can set its gap. The melt's height is fixed by an assumed volume for each oxide, which the added thickness mostly repeats.", "note": "This is one small glass. Its step scatters from glass to glass by 0.6 to 1.2 V, depending on the layer, so only the mean of many is a prediction. A state's shares are as our DFT code divides it among the atoms, and another division would give other shares.", "caution": "Some of these results are doubtful; see the notes after them.", "zero_of_the_shifts": "The blank only adds HfO₂ to HfO₂, which should shift nothing, yet its vacuum step lies 0.26 ± 0.05 V from that of the stack with no layer, for an unknown cause. So the zero of these shifts is unsure by about that much, and those from the blank were mostly more negative than the measured ones.", "threshold_shift_of_all_cells_V": {"mean": -0.584, "standard_error": 0.072, "cells": 128, "mean_from_the_stack_with_no_layer": -0.319}, "r2SCAN": {"vacuum_step_hafnia_less_silica_eV": -1.736, "slab_gap_eV": 4.183, "highest_filled_state_shares": {"O": 0.95, "Si": 0.03, "Hf": 0.0, "Nd": 0.02, "Dy": 0.0}, "lowest_empty_state_shares": {"O": 0.41, "Si": 0.0, "Hf": 0.57, "Nd": 0.01, "Dy": 0.0}, "threshold_shift_V": 0.308, "largest_force_left_eV_per_angstrom": 0.134, "dopants": {"Dy": {"effective_coordination_number": 5.29, "oxygen_bond_angstrom": 2.261, "share_of_its_oxygens_on_Si": 0.42, "share_of_its_oxygens_on_Hf": 0.75}, "Nd": {"effective_coordination_number": 5.29, "oxygen_bond_angstrom": 2.382, "share_of_its_oxygens_on_Si": 0.5, "share_of_its_oxygens_on_Hf": 0.58}}, "Si_O_Si_bridges": 39, "oxygens_on_one_Si": 18, "O_O_bonds": 0}, "structure_from_the_learned_potentials": {"cell_angstrom": [10.5, 10.5, 29.0], "elements": "O Si Si Si O O O Si O O O Si Si O Si O Si Si Si O Si O O Si O O O Si Si O O O O O Si O O Si O O Si O O O O Si O O Si O O O O Si O Si O O O Si Si O O Si O O O O O O O O O O O O O O O Hf O O O Hf O O O Hf O O Hf O Hf O O O O Hf O O O Hf O O Hf O O Hf Hf Hf O O O Hf O Hf O O O O O Hf Hf Hf Hf O O O Hf Hf O O Hf O O O Hf Hf Hf O Hf O O O O Nd O Dy O O O Nd O Nd O Nd O Nd O O O Dy Nd O", "tags": "00111100000110111001000110100110001110100111110011010100111110001101111012212111111212121221211121122221122121122121221212122111122212221121222111111111111111111111", "positions_angstrom": [[3.377, 3.662, 5.761], [4.443, 4.417, 6.745], [7.225, 6.687, 8.886], [2.091, 1.234, 13.506], [6.444, 1.92, 12.171], [3.272, 5.924, 10.302], [4.053, 10.207, 8.209], [3.452, 9.07, 7.206], [10.32, 10.194, 5.574], [0.429, 7.787, 6.858], [9.6, 4.135, 7.072], [7.887, 1.973, 19.397], [4.651, 0.169, 9.651], [0.727, 4.237, 5.117], [4.214, 5.956, 14.394], [4.59, 9.586, 10.817], [8.292, 9.068, 12.62], [1.226, 7.245, 8.206], [0.24, 4.218, 8.191], [2.61, 8.094, 12.048], [5.361, 7.169, 6.689], [0.87, 9.965, 8.029], [9.397, 2.346, 5.084], [9.595, 8.51, 9.93], [0.891, 1.402, 9.696], [4.699, 8.564, 6.302], [7.658, 4.068, 10.383], [9.644, 3.925, 5.485], [10.428, 0.563, 8.704], [9.15, 9.501, 13.909], [9.407, 10.062, 9.483], [4.219, 6.012, 6.622], [7.773, 5.666, 7.716], [6.551, 6.678, 5.697], [2.239, 1.899, 10.432], [5.072, 4.175, 10.776], [10.106, 3.752, 9.579], [0.819, 9.331, 6.529], [1.311, 2.554, 14.086], [2.749, 7.837, 8.044], [1.814, 3.294, 5.964], [8.432, 7.698, 9.192], [1.634, 10.288, 14.06], [0.241, 0.139, 18.12], [4.231, 6.364, 12.785], [2.883, 6.524, 11.778], [6.019, 4.172, 6.352], [0.948, 5.666, 8.302], [7.124, 1.057, 10.996], [6.181, 0.773, 9.69], [9.992, 1.498, 7.451], [9.447, 8.445, 11.576], [1.41, 1.772, 5.553], [3.751, 4.39, 9.851], [2.364, 9.515, 6.078], [7.235, 5.285, 6.207], [6.773, 5.033, 12.741], [4.137, 4.352, 14.509], [0.527, 7.843, 9.574], [9.01, 3.253, 10.678], [6.5, 4.882, 11.145], [4.112, 3.984, 8.269], [5.928, 7.349, 8.217], [10.37, 1.303, 5.87], [6.628, 6.292, 10.346], [2.458, 3.516, 10.37], [1.483, 3.366, 7.562], [8.536, 1.705, 10.473], [7.41, 10.116, 11.768], [9.555, 3.486, 12.149], [3.658, 1.416, 9.906], [8.346, 4.826, 5.09], [8.325, 1.818, 17.855], [3.384, 5.272, 22.099], [10.383, 0.021, 22.096], [8.632, 0.719, 20.22], [6.883, 7.8, 21.909], [0.186, 3.256, 18.697], [3.541, 1.548, 14.226], [3.367, 9.321, 19.661], [5.38, 3.955, 19.123], [6.329, 1.375, 19.449], [1.269, 4.568, 15.739], [10.384, 3.798, 23.485], [8.723, 6.087, 20.231], [8.632, 2.504, 23.856], [1.889, 1.742, 16.651], [1.634, 1.135, 22.378], [7.182, 7.962, 13.074], [5.133, 7.757, 23.864], [3.384, 3.797, 23.481], [10.417, 5.93, 18.036], [5.136, 1.134, 22.379], [3.431, 0.548, 18.54], [1.596, 5.48, 20.305], [8.98, 8.716, 19.101], [3.382, 2.546, 21.895], [1.643, 6.299, 16.72], [4.637, 2.548, 16.513], [1.638, 4.945, 23.915], [3.384, 0.019, 22.093], [8.634, 6.39, 22.396], [1.633, 2.504, 23.849], [3.106, 5.74, 17.924], [2.858, 3.055, 15.485], [8.634, 10.201, 23.912], [10.385, 5.274, 22.103], [6.994, 9.465, 19.542], [10.383, 9.054, 23.491], [7.65, 6.287, 14.294], [8.232, 1.79, 15.26], [5.134, 2.503, 23.851], [10.376, 2.55, 21.898], [8.628, 7.034, 17.933], [5.134, 4.944, 23.914], [10.28, 4.798, 19.872], [10.375, 7.801, 21.91], [8.631, 7.758, 23.871], [2.975, 6.701, 15.132], [6.882, 2.548, 21.896], [5.048, 6.123, 20.319], [8.633, 1.137, 22.381], [6.83, 5.276, 19.674], [5.136, 6.386, 22.392], [6.885, 3.796, 23.484], [3.011, 3.078, 19.062], [6.794, 9.795, 17.618], [1.507, 0.71, 20.33], [4.729, 2.172, 18.406], [3.384, 9.053, 23.488], [6.886, 5.273, 22.101], [1.635, 10.2, 23.91], [1.468, 1.749, 18.603], [5.133, 10.199, 23.91], [1.631, 7.758, 23.863], [8.636, 4.946, 23.916], [3.489, 4.977, 19.668], [0.041, 9.729, 19.926], [6.884, 9.052, 23.49], [1.526, 8.523, 19.754], [1.634, 6.387, 22.393], [6.885, 0.019, 22.096], [3.382, 7.797, 21.907], [8.206, 3.515, 19.864], [3.756, 8.488, 17.925], [9.145, 3.581, 16.649], [0.95, 8.087, 16.102], [5.608, 8.066, 16.743], [7.948, 7.53, 16.125], [5.213, 9.418, 20.297], [1.624, 5.785, 12.466], [8.75, 10.434, 16.272], [2.062, 1.304, 11.92], [2.69, 9.902, 16.241], [5.601, 6.553, 15.006], [4.855, 8.897, 12.849], [6.777, 7.404, 18.815], [6.358, 2.859, 14.177], [4.652, 9.323, 15.229], [7.742, 4.501, 15.148], [9.627, 6.287, 13.973], [0.318, 4.471, 13.453], [0.707, 8.109, 13.568], [7.746, 5.215, 17.867]]}, "structure_after_r2SCAN": {"cell_angstrom": [10.5, 10.5, 29.0], "elements": "O Si Si Si O O O Si O O O Si Si O Si O Si Si Si O Si O O Si O O O Si Si O O O O O Si O O Si O O Si O O O O Si O O Si O O O O Si O Si O O O Si Si O O Si O O O O O O O O O O O O O O O Hf O O O Hf O O O Hf O O Hf O Hf O O O O Hf O O O Hf O O Hf O O Hf Hf Hf O O O Hf O Hf O O O O O Hf Hf Hf Hf O O O Hf Hf O O Hf O O O Hf Hf Hf O Hf O O O O Nd O Dy O O O Nd O Nd O Nd O Nd O O O Dy Nd O", "tags": "00111100000110111001000110100110001110100111110011010100111110001101111012212111111212121221211121122221122121122121221212122111122212221121222111111111111111111111", "positions_angstrom": [[3.377, 3.662, 5.761], [4.443, 4.417, 6.745], [7.208, 6.656, 8.882], [2.019, 1.069, 13.353], [6.48, 1.858, 12.084], [3.304, 5.864, 10.284], [4.053, 10.207, 8.209], [3.452, 9.07, 7.206], [10.32, 10.194, 5.574], [0.429, 7.787, 6.858], [9.6, 4.135, 7.072], [7.805, 1.426, 19.198], [4.647, 0.242, 9.614], [0.727, 4.237, 5.117], [4.456, 5.551, 14.249], [4.485, 9.762, 10.84], [8.268, 8.955, 12.546], [1.226, 7.245, 8.206], [0.24, 4.218, 8.191], [2.76, 7.956, 12.033], [5.361, 7.169, 6.689], [0.87, 9.965, 8.029], [9.397, 2.346, 5.084], [9.586, 8.502, 9.873], [0.887, 1.4, 9.681], [4.699, 8.564, 6.302], [7.652, 3.938, 10.263], [9.644, 3.925, 5.485], [10.428, 0.563, 8.704], [9.046, 9.356, 13.88], [9.38, 10.032, 9.404], [4.219, 6.012, 6.622], [7.773, 5.666, 7.716], [6.551, 6.678, 5.697], [2.268, 1.888, 10.356], [5.062, 4.058, 10.742], [10.117, 3.724, 9.564], [0.819, 9.331, 6.529], [1.353, 2.466, 13.89], [2.749, 7.837, 8.044], [1.814, 3.294, 5.964], [8.403, 7.664, 9.22], [1.373, 10.19, 13.875], [0.16, -0.276, 17.809], [4.361, 6.172, 12.726], [2.958, 6.371, 11.796], [6.019, 4.172, 6.352], [0.948, 5.666, 8.302], [7.144, 0.969, 10.931], [6.214, 0.73, 9.615], [9.992, 1.498, 7.451], [9.476, 8.471, 11.514], [1.41, 1.772, 5.553], [3.74, 4.326, 9.838], [2.364, 9.515, 6.078], [7.235, 5.285, 6.207], [6.834, 4.841, 12.634], [4.274, 3.956, 14.225], [0.524, 7.835, 9.571], [9.018, 3.165, 10.62], [6.505, 4.732, 11.048], [4.112, 3.984, 8.269], [5.928, 7.349, 8.217], [10.37, 1.303, 5.87], [6.606, 6.181, 10.314], [2.419, 3.51, 10.374], [1.483, 3.366, 7.562], [8.571, 1.605, 10.43], [7.359, 10.007, 11.713], [9.558, 3.386, 12.086], [3.698, 1.547, 9.738], [8.346, 4.826, 5.09], [8.201, 1.309, 17.644], [3.414, 4.61, 21.799], [10.413, -0.641, 21.796], [8.653, 0.202, 19.955], [6.913, 7.137, 21.609], [0.189, 2.824, 18.463], [3.43, 1.163, 14.19], [3.155, 8.863, 19.257], [5.429, 3.361, 18.842], [6.267, 0.743, 19.263], [1.448, 4.441, 15.584], [10.414, 3.136, 23.185], [8.726, 5.568, 19.932], [8.662, 1.842, 23.556], [1.803, 1.506, 16.417], [1.663, 0.472, 22.078], [7.204, 7.764, 12.9], [5.163, 7.094, 23.564], [3.414, 3.134, 23.181], [10.517, 5.656, 17.776], [5.165, 0.472, 22.079], [3.379, 0.029, 18.063], [1.682, 5.033, 20.02], [8.883, 8.251, 18.754], [3.412, 1.883, 21.595], [1.9, 6.173, 16.58], [4.657, 2.204, 16.293], [1.667, 4.282, 23.615], [3.413, -0.644, 21.793], [8.664, 5.728, 22.096], [1.663, 1.842, 23.549], [3.258, 5.189, 17.724], [2.889, 2.844, 15.319], [8.664, 9.539, 23.612], [10.414, 4.612, 21.803], [6.848, 8.868, 19.225], [10.413, 8.392, 23.191], [7.85, 6.09, 14.062], [8.135, 1.482, 15.12], [5.164, 1.841, 23.551], [10.406, 1.887, 21.598], [8.611, 6.539, 17.621], [5.164, 4.281, 23.614], [10.39, 4.482, 19.482], [10.405, 7.139, 21.61], [8.661, 7.096, 23.571], [3.45, 6.313, 15.241], [6.912, 1.885, 21.596], [5.127, 5.516, 20.045], [8.663, 0.475, 22.081], [6.879, 4.676, 19.356], [5.166, 5.724, 22.092], [6.915, 3.134, 23.184], [3.048, 2.486, 18.87], [6.603, 9.271, 17.334], [1.624, 0.025, 19.976], [4.742, 1.619, 18.115], [3.414, 8.39, 23.188], [6.916, 4.61, 21.801], [1.665, 9.537, 23.61], [1.452, 1.288, 18.331], [5.162, 9.537, 23.61], [1.661, 7.096, 23.563], [8.665, 4.283, 23.616], [3.571, 4.392, 19.42], [-0.047, 9.235, 19.571], [6.914, 8.39, 23.19], [1.374, 7.95, 19.349], [1.664, 5.725, 22.093], [6.914, -0.643, 21.796], [3.411, 7.135, 21.607], [8.117, 2.966, 19.627], [3.378, 7.945, 17.479], [9.232, 3.016, 16.463], [1.202, 7.808, 15.603], [5.356, 7.524, 16.476], [8.096, 7.227, 15.861], [5.024, 8.747, 19.841], [1.713, 5.688, 12.532], [8.562, 9.983, 16.111], [2.179, 1.156, 11.783], [2.72, 9.703, 15.809], [5.889, 5.952, 14.917], [4.976, 8.662, 12.63], [6.734, 6.83, 18.445], [6.591, 2.786, 14.041], [4.678, 8.919, 14.932], [8.497, 4.276, 14.716], [9.69, 6.347, 13.492], [0.245, 4.402, 13.458], [0.724, 8.019, 13.28], [7.867, 4.644, 17.538]]}, "notes_on_the_results": {"known_limit": "Where our DFT code holds a lanthanide's 4f shell in the core, it uses pslibrary's PAW files with an added f projector. That projector was set by agreement with VASP, so a repeat in VASP isn't wholly independent. "}, "run_times": ["melt and quench of 2 cells with the learned potential PET-MAD, 64 runs (164 atoms): 2,217 to 6,336 s each on 4 vCPUs (AMD EPYC, Intel Xeon).", "r²SCAN relaxation in our DFT code, 128 runs (164 atoms): 153 to 1,060 s each on 16 vCPUs (AMD EPYC, Intel Xeon).", "HSE06 single point in our DFT code, 4 runs (164 atoms): 430 to 1,171 s each on 16 vCPUs (AMD EPYC, Intel Xeon)."]}